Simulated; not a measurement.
{"guest": "P", "face": "C49-TiSi₂(021)", "about": "P on the face and between the atoms under it. That bears on whether it gathers at the face of a growing film of TiSi2, or is buried in it. The face was cut from the crystal with a = 3.54, b = 13.59, c = 3.57 Å, with Si outermost. By rev-vdW-DF2's static energies this ending would take up more Si even at the film's Si-poor limit, so the real face would probably be partly covered.", "coverage": "1 P atom in the cell, or 1.2 on each nm²", "method": "Plane-wave PAW DFT in VASP 6.6.1, with its usual datasets at 450 eV. rev-vdW-DF2 made the structures, from the proposals of the learned potential PET-MAD. RPBE, BEEF-vdW and r²SCAN+rVV10 are single points on those, with all lengths scaled to each one's own lattice. The face is an ideal one, in a small cell with no other defect, and energies are electronic unless they say otherwise. The slab is Ti24Si48, 11.8 Å thick with its lowest 24 atoms held, in a cell of 0.81 nm² by 25.3 Å. Its k-mesh is 2×2 shifted for structures and 4×4 shifted for energies, which are extrapolated from a Gaussian smearing of 0.2 eV, and have a dipole correction. The slab's runs have no spin, and each state was tested for a magnet from one start in rev-vdW-DF2. Against rev-vdW-DF2's, lengths are +0.8% in RPBE, -0.1% in BEEF-vdW, -0.4% in r²SCAN+rVV10. A depth is measured from the surface that a ball of radius 4 Å traces as it rolls over the film's nuclei. An atom is on the face where that is negative, shallow down to 2.37 Å, and deep from there to 4.73 Å.", "search": "PET-MAD relaxed 224 starts of the atom, on the face and under it, and found 16 minima that leave the other atoms on their sites. DFT relaxed the lowest few of each zone, and also started in up to three shallow holes where PET-MAD has no minimum. A zone's state is the lowest that ended there. Any structure in which whole planes of the film had slid was set aside, even if lower, since these values are for the unfaulted film. PET-MAD then tried 96 bands between near minima, and 48 pushes of the atom. A top is the highest saddle that DFT converged on the lowest route that was found between two states, and was followed down on both sides. A route may begin at any site on the face whose depth is less than −0.8 Å, since moves along the face are taken to be easier. A lower state or route may exist, and a hop this near the face needn't have the bulk's barrier. Last, as a test, each buried state with a film atom over 0.6 Å off its clean site was shaken at random, by about 0.08 Å an atom, and relaxed again. One such shake can miss an unstable state.", "known_errors": ["Our check against measurements, mostly quoted ones, had only lone atoms in pure metals, with no halogen and only two on a lattice site. It added the interstitials' zero-point energies. For the deepest H's energy against the enthalpy of solution in the bulk, in 14 cases (H), rev-vdW-DF2 was off by a mean 0.11 eV (24% of their mean size), and by 21% in the changes between them, which met our mark. The first figure is 42% in RPBE, 52% in BEEF-vdW and 23% in r²SCAN+rVV10. For the face's state against the deepest, beside the enthalpy of segregation, in 15 cases (C, S, Si and H), rev-vdW-DF2 was off by a mean 0.29 eV (23% of their mean size), and by 56% in the changes between them, which missed our mark. The first figure is 25% in RPBE, 25% in BEEF-vdW and 30% in r²SCAN+rVV10. Those on a lattice site were off by 0.70 eV (50%) and 0.75 eV (79%), against measurements that we had marked beforehand as weak.", "For the barriers against measured ones, most of which are of diffusion in the bulk and were set beside the inner hop's, in 15 cases (C, H, N and O), rev-vdW-DF2 was off by a mean 0.24 eV (18% of their mean size), and by 34% in the changes between them, which missed our mark. The first figure is 17% in RPBE, 19% in BEEF-vdW and 19% in r²SCAN+rVV10.", "In random samples, the differences between a case's states and tops moved by a mean 0.01 eV (1% of their mean size) and at most 0.10 eV, in 174 cases, with two more k-points each way in rev-vdW-DF2. Lone atoms' formation energies then moved by a mean 0.01 eV (1% of their mean size) and at most 0.14 eV, in 171 cases. The Bader charges' grid wasn't tested.", "Our DFT code, a second code with its own datasets, differed on the energies between states and tops by a mean 0.02 eV (1% of their mean size) and at most 0.14 eV, in 122 cases, and in r²SCAN+rVV10 by a mean 0.02 eV (1% of their mean size) and at most 0.15 eV, in 122 cases. It didn't repeat the formation energies.", "On lattice sites, a larger slab moved those differences in rev-vdW-DF2 by a mean 0.11 eV (13% of their mean size) and at most 0.53 eV, in 18 cases, and the formation energies by a mean 0.09 eV (5% of their mean size) and at most 0.59 eV, in 20 cases.", "Between the atoms, a larger slab moved those differences in rev-vdW-DF2 by a mean 0.08 eV (4% of their mean size) and at most 0.37 eV, in 9 cases, and the formation energies by a mean 0.05 eV (4% of their mean size) and at most 0.20 eV, in 9 cases.", "With three times the starts, on the same potential, 1 of 119 states and 1 of 15 tops were new or over 0.05 eV lower."], "states": {"on the face": {"formation_energy_eV": {"from": "PH3 less 3/2 H2, in the gas", "rev-vdW-DF2": -1.25, "RPBE": -0.92, "BEEF-vdW": -1.19, "r²SCAN+rVV10": -1.26, "range": "0.34 eV, 29% of their mean size", "signs": "agree"}, "in_rev-vdW-DF2": {"depth_Å": -1.61, "height_over_the_clean_face's_outermost_atoms_Å": 1.0, "nearest_neighbours_Å": {"Si": [2.19, 2.23]}, "bader_charge_e": -1.16, "largest_move_of_a_film_atom_Å": 0.17, "strain_energy_of_the_film_without_its_guests_on_the_structures_mesh_eV": 0.15, "wavenumbers_cm-1": "22 270 344", "it_and_its_neighbours_Å": "P 0.00 0.00 1.00; Si 1.39 -0.98 -0.38; Si -1.68 1.14 0.06"}}, "shallow": {"formation_energy_eV": {"from": "PH3 less 3/2 H2, in the gas", "rev-vdW-DF2": 2.32, "RPBE": 2.8, "BEEF-vdW": 2.6, "r²SCAN+rVV10": 2.72, "range": "0.48 eV, 18% of their mean size", "signs": "agree"}, "energy_over_that_on_the_face_eV": {"rev-vdW-DF2": 3.57, "RPBE": 3.72, "BEEF-vdW": 3.78, "r²SCAN+rVV10": 3.99, "range": "0.42 eV, 11% of their mean size", "signs": "agree"}, "in_rev-vdW-DF2": {"depth_Å": 2.06, "height_over_the_clean_face's_outermost_atoms_Å": -2.33, "nearest_neighbours_Å": {"Si": [2.22, 2.22, 2.41], "Ti": [2.36, 2.52, 2.66]}, "bader_charge_e": -1.47, "largest_move_of_a_film_atom_Å": 1.33, "strain_energy_of_the_film_without_its_guests_on_the_structures_mesh_eV": 3.02, "wavenumbers_cm-1": "186 355 392", "it_and_its_neighbours_Å": "P 0.00 0.00 -2.33; Si -1.11 -1.73 -3.16; Si 1.22 1.65 -3.16; Ti -0.21 0.15 0.02; Si 1.87 -1.29 -1.53; Ti 1.13 -0.78 -4.45; Ti -1.59 1.10 -4.16"}}, "deep": {"formation_energy_eV": {"from": "PH3 less 3/2 H2, in the gas", "rev-vdW-DF2": 4.22, "RPBE": 4.63, "BEEF-vdW": 4.52, "r²SCAN+rVV10": 4.75, "range": "0.53 eV, 12% of their mean size", "signs": "agree"}, "energy_over_that_on_the_face_eV": {"rev-vdW-DF2": 5.48, "RPBE": 5.55, "BEEF-vdW": 5.71, "r²SCAN+rVV10": 6.01, "range": "0.53 eV, 9% of their mean size", "signs": "agree"}, "in_rev-vdW-DF2": {"depth_Å": 4.67, "height_over_the_clean_face's_outermost_atoms_Å": -5.54, "nearest_neighbours_Å": {"Si": [2.11, 2.22, 2.22], "Ti": [2.18, 2.29]}, "bader_charge_e": -1.72, "largest_move_of_a_film_atom_Å": 0.68, "strain_energy_of_the_film_without_its_guests_on_the_structures_mesh_eV": 3.28, "wavenumbers_cm-1": "339 341 511", "it_and_its_neighbours_Å": "P 0.00 0.00 -5.54; Si 1.71 -1.18 -5.15; Ti -1.24 0.86 -3.97; Si 0.31 2.06 -6.32; Si -1.81 -1.02 -6.32; Ti 0.55 -0.38 -7.73"}}}, "barriers": {"rates": "By transition-state theory for one atom, at kT/h over the highest in free energy of the top and the two states, with no tunnelling or count of equivalent paths. Only that atom vibrates, harmonically and as in rev-vdW-DF2, with modes under 50 cm⁻¹ raised to that. At a top it has the two modes across its own motion.", "°C": [200, 300, 400], "from the face to the shallow state": {"route": "PET-MAD's route has 6 saddles, of which DFT tried the highest 1. DFT tried the tops of 2 routes.", "inward": {"barrier_eV": {"rev-vdW-DF2": 3.59, "RPBE": 3.73, "BEEF-vdW": 3.83, "r²SCAN+rVV10": 3.99, "range": "0.40 eV, 11% of their mean size"}, "rev-vdW-DF2_zero_point_change_to_the_top_eV": 0.01, "rev-vdW-DF2_prefactor_at_300_°C_per_s": "1.1e+12", "log10_rate_constant_per_s": {"rev-vdW-DF2": [-26.3, -19.6, -14.9], "RPBE": [-27.8, -20.8, -16.0], "BEEF-vdW": [-28.8, -21.7, -16.7], "r²SCAN+rVV10": [-30.5, -23.1, -17.9], "range": [4.2, 3.5, 3.0]}}, "outward": {"no_single_barrier_or_rate": "On PET-MAD the route passes a minimum 2.4 eV under this state, at a depth of -1.3 Å, from which it has to climb 0.8 eV. If it is that deep, it would hold the atom, and the top's height wouldn't give the time that this way takes.", "top_over_this_state_eV": {"rev-vdW-DF2": 0.02, "RPBE": 0.02, "BEEF-vdW": 0.05, "r²SCAN+rVV10": 0.0, "range": "0.05 eV, of values near zero"}}, "top_in_rev-vdW-DF2": {"depth_Å": 1.97, "height_over_the_clean_face's_outermost_atoms_Å": -2.31, "nearest_neighbours_Å": {"Si": [2.21, 2.21, 2.39], "Ti": [2.36, 2.5]}, "bader_charge_e": -1.5, "largest_move_of_a_film_atom_Å": 1.32, "strain_energy_of_the_film_without_its_guests_on_the_structures_mesh_eV": 3.19, "wavenumbers_cm-1": "366 393", "it_and_its_neighbours_Å": "P 0.00 0.00 -2.31; Si -1.25 -1.60 -3.16; Si 1.06 1.73 -3.16; Ti -0.37 0.26 0.01; Si 1.71 -1.18 -1.13; Ti 0.99 -0.69 -4.49"}, "minima_on_its_two_sides_in_rev-vdW-DF2": {"outer": {"is": "with one of the film's atoms moved by over 1.5 Å", "depth_Å": 1.85, "eV_against_the_top_on_the_structures_mesh": -2.2}, "inner": {"is": "shallow", "depth_Å": 2.05, "eV_against_the_top_on_the_structures_mesh": -0.02}}}, "from the shallow state to the deep state": {"route": "PET-MAD's route has 10 saddles, of which DFT tried the highest 2. DFT tried the tops of 2 routes.", "inward": {"no_single_barrier_or_rate": "In rev-vdW-DF2 on the structures' mesh, the route passes a minimum 2.45 eV under this state, at a depth of 4.8 Å, from which it has to climb 4.50 eV. That minimum would hold the atom, and the top's height wouldn't give the time that this way takes.", "top_over_this_state_eV": {"rev-vdW-DF2": 1.95, "RPBE": 1.88, "BEEF-vdW": 1.99, "r²SCAN+rVV10": 2.08, "range": "0.20 eV, 10% of their mean size"}}, "outward": {"no_single_barrier_or_rate": "In rev-vdW-DF2 on the structures' mesh, the route passes a minimum 4.19 eV under this state, at a depth of 1.9 Å, from which it has to climb 2.20 eV. That minimum would hold the atom, and the top's height wouldn't give the time that this way takes.", "top_over_this_state_eV": {"rev-vdW-DF2": 0.04, "RPBE": 0.05, "BEEF-vdW": 0.06, "r²SCAN+rVV10": 0.06, "range": "0.02 eV, of values near zero"}}, "top_in_rev-vdW-DF2": {"depth_Å": 4.85, "height_over_the_clean_face's_outermost_atoms_Å": -5.7, "nearest_neighbours_Å": {"Si": [2.12, 2.21, 2.21], "Ti": [2.21, 2.22]}, "bader_charge_e": -1.75, "largest_move_of_a_film_atom_Å": 0.57, "strain_energy_of_the_film_without_its_guests_on_the_structures_mesh_eV": 3.03, "wavenumbers_cm-1": "362 382", "it_and_its_neighbours_Å": "P 0.00 0.00 -5.70; Si 1.55 -1.07 -4.73; Ti -1.19 0.82 -4.02; Si -1.88 -0.98 -6.32; Si 0.26 2.10 -6.32; Ti 0.47 -0.33 -7.84"}, "minima_on_its_two_sides_in_rev-vdW-DF2": {"outer": {"is": "with one of the film's atoms moved by over 1.5 Å", "depth_Å": 4.81, "eV_against_the_top_on_the_structures_mesh": -4.5}, "inner": {"is": "below the deep zone", "depth_Å": 5.12, "eV_against_the_top_on_the_structures_mesh": -0.13}}}}, "doubts": ["Some of these results are doubtful; see the notes after them."], "notes_on_the_results": {"doubts": ["The shallow state has one of the film's atoms 1.3 Å off its site, so its energy includes that rearrangement.", "The shallow state isn't the lowest that was found. A structure with one of the film's atoms moved by over 1.5 Å lies 2.26 eV lower, in rev-vdW-DF2 on the structures' mesh, and such structures weren't sought for themselves.", "The deep state isn't the lowest that was found. A structure with one of the film's atoms moved by over 1.5 Å lies 3.29 eV lower, in rev-vdW-DF2 on the structures' mesh, and such structures weren't sought for themselves.", "The top before the deep state has a minimum on its inner side that lies 0.10 eV under that side's state, so the barrier from there is that much higher.", "The top before the deep state is mainly a motion of other atoms than the one that goes in, so its prefactors are rough."]}, "run_times": ["rev-vdW-DF2 single points on a crystal at several volumes in VASP (6 atoms): 1,139 s on 16 vCPUs (AMD EPYC).", "RPBE single points on a crystal at several volumes in VASP (6 atoms): 303 s on 16 vCPUs (Intel Xeon).", "BEEF-vdW single points on a crystal at several volumes in VASP (6 atoms): 1,017 s on 16 vCPUs (AMD EPYC).", "r²SCAN+rVV10 single points on a crystal at several volumes in VASP (6 atoms): 1,072 s on 16 vCPUs (AMD EPYC).", "a search with the learned potential PET-MAD, 6 runs (72 to 73 atoms): 33 to 6,570 s each on 16 vCPUs (AMD EPYC).", "rev-vdW-DF2 relaxation of a slab in VASP, with the learned potential PET-MAD choosing the steps, 21 runs (72 to 73 atoms): 355 to 2,236 s each on 16 vCPUs (AMD EPYC, Intel Xeon).", "rev-vdW-DF2 single point on a slab in VASP, with Bader's charges by critic2, 7 runs (72 to 73 atoms): 879 to 1,556 s each on 16 vCPUs (AMD EPYC, Intel Xeon).", "RPBE, BEEF-vdW and r²SCAN+rVV10 single points on a slab in VASP, 6 runs (72 to 73 atoms): 4,184 to 10,032 s each on 16 vCPUs (AMD EPYC, Intel Xeon).", "rev-vdW-DF2 test for spin in VASP (72 atoms): 1,034 s on 16 vCPUs (Intel Xeon).", "rev-vdW-DF2 test for spin, force constants of a guest, and single point without it in VASP, 5 runs (73 atoms): 1,271 to 3,544 s each on 16 vCPUs (AMD EPYC, Intel Xeon).", "rev-vdW-DF2 search for a saddle in VASP, with the learned potential PET-MAD choosing the steps, 6 runs (73 atoms): 1,110 to 2,017 s each on 16 vCPUs (AMD EPYC, Intel Xeon).", "rev-vdW-DF2 relaxations from a saddle's two sides in VASP, with the learned potential PET-MAD choosing the steps, 3 runs (73 atoms): 1,928 to 3,551 s each on 16 vCPUs (AMD EPYC, Intel Xeon).", "rev-vdW-DF2 relaxation of a molecule, and its single points in four functionals, in VASP, 2 runs (2 to 4 atoms): 132 to 197 s each on 16 vCPUs (AMD EPYC)."]}